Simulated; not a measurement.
{"formula": "Bi3ScO6", "space_group": "R-3", "property": "point defect", "of": {"defect": "O vacancy", "site": ["O", "18f", 0.0533, 0.1965, 0.3928]}, "method": {"name": "DD-RSH-CAM supercell at one k-point, with the atoms held where r²SCAN left them after a search in PBEsol, and corrected for its size", "program": "VASP 6.6.1, with our DFT code for the band gap and the permittivities, and pydefect 0.10.1 for the correction", "known_error": "Seven anion vacancies' levels were 0.2 eV from measured ones on average."}, "notes": ["In our tests on nine oxides of Zn, Cd or main-group metals, DD-RSH-CAM's gap was always wider than the measured one, by 0.7 eV on average. So this gap may be too wide, and levels may lie nearer one edge or both than is given.", "The remaining notes are on the crystal's structure and ground state.", "With spin–orbit coupling a gap in r²SCAN is usually too narrow, so it needn't be nearer the real one than the gap without."], "caution": "Some of these results are doubtful; see the notes after them.", "values": {"host_band_gap_eV": 4.06, "stable_charges": [2, 0], "further_charges_may_be_stable": true, "transition_levels": [{"charges": "+2/0", "above_valence_band_eV": 2.53, "below_conduction_band_eV": 1.54}]}, "structure": {"cell": {"a": 10.219, "c": 10.647}, "sites": [["Bi", "18f", 0.0488, 0.2577, 0.2023], ["Sc", "3a", 0, 0, 0], ["Sc", "3b", 0, 0, 0.5], ["O", "18f", 0.0213, 0.1723, 0.8767], ["O", "18f", 0.0533, 0.1965, 0.3928]], "relaxed_in": "r²SCAN", "starting_structure": "a calculated one from the Alexandria database"}, "ground_state": {"method": "r²SCAN", "program": "our DFT code", "energy_above_hull_meV_per_atom": 59, "magnetic_order": "none"}, "notes_on_the_results": {"notes": ["Charges from +2 to 0 were calculated, in a supercell of 60 atoms whose images lie 10.2 Å apart. There, at one mean-value k-point, away from Γ, VASP relaxed eight defect structures with PBEsol, and then, with r²SCAN, the best at each charge that the defect held. A relaxation stops, often at its first step in the second functional, once it is predicted to gain under 4 meV more in the first or 8 meV in the second, and that gain is counted. One that runs out of steps may have up to 50 meV left. The size correction (after Kumagai and Oba) uses a static permittivity of 19 to 36 by axis. Of two sites it is on the one that is lowest at a charge of +2, by 0.03 eV in PBEsol. Its other charges were started only there, and on another site its levels may differ.", "VASP then ran DD-RSH-CAM on three of the defect's structures and on the perfect cell, with the atoms held. Those are the states that were stable in r²SCAN or might become so, and the hybrid hasn't tested any other charge. The valence-band top is the perfect cell's highest level, moved by r²SCAN's step from its k-point to the true top, and the gap of 4.1 eV is DD-RSH-CAM's by our DFT code. These values leave out spin–orbit coupling, which narrows the ground state's gap by 0.24 eV. DD-RSH-CAM's share of exact exchange falls from 100% at short range to 18% at long range, which is the inverse of the crystal's electronic permittivity, and is half way between at 0.4 Å.", "As the Fermi level rises through the gap, the defect's charge goes from +2 to 0. (+2/0) lies 2.53 eV above the valence-band top and 1.54 eV below the conduction-band bottom. It takes more than one electron at once (negative U), and there the charge +1 lies 0.16 eV higher. No negative state was found to be stable in the gap.", "Counting from the valence-band top, the study from r²SCAN's energies, in HSE06's gap of 3.5 eV, has (+2/0) at 2.08 eV. That puts (+2/0) 1.38 eV below HSE06's conduction-band bottom.", "At a charge of +2, its 2 nearest Bi (at first 2.13 to 2.40 Å away) move by up to 0.2 Å outwards, and its nearest Sc (at first 2.13 Å away) moves about 0.3 Å outwards. At a charge of 0, its 2 nearest Bi (at first 2.13 to 2.40 Å away) move about 0.05 Å inwards, and its nearest Sc (at first 2.13 Å away) moves about 0.2 Å outwards.", "At a charge of +2, DD-RSH-CAM leaves a force of 1.2 eV/Å, net of any in the perfect cell, on an atom, so that state might gain up to some tenths of an eV by relaxing.", "No run was made at a negative charge, since the search stops where PBEsol shows no level of the defect's own for more electrons, so such a state isn't ruled out.", "The remaining notes are on the crystal's structure and ground state.", "Without spin–orbit coupling, a wide gap in r²SCAN of an oxide of Bi is typically within about 10% of the measured edge of absorption."]}, "run_times": {"this_property": ["Our DFT code, r²SCAN DFPT permittivity and Born charges with their ground state (20 atoms, 54 k-points, further k-points of its own for the field's response): 19 s on 16 vCPUs (AMD EPYC).", "Our DFT code, RPA@r²SCAN dielectric matrix at one q-point with its ground state (20 atoms, 4 k-points, 1,339 empty bands, 150 eV screening cutoff): 23 s on 16 vCPUs (AMD EPYC).", "Our DFT code, DD-RSH-CAM single point (20 atoms, 54 k-points): 1.8 min on 16 vCPUs (AMD EPYC).", "Our DFT code, DD-RSH-CAM's screened stand-in single point with band energies (20 atoms, 54 k-points, bands at 1 k-point): 2.8 min on 16 vCPUs (AMD EPYC).", "Our DFT code, r²SCAN single point (20 atoms, 54 k-points): 15 s on 4 vCPUs (Intel Xeon 6975P-C).", "Our DFT code, HSE06 single point with band energies (20 atoms, 54 k-points, bands at 1 k-point): 1.8 min on 16 vCPUs (AMD EPYC).", "Our DFT code, r²SCAN single point with band energies (20 atoms, 81 k-points, bands at 4 k-points): 17 s on 4 vCPUs (AMD EPYC).", "Our DFT code, r²SCAN DFPT Γ-point phonons, permittivity and Born charges with their ground state (20 atoms, 54 k-points, further k-points of its own for the field's response): 67 s on 16 vCPUs (AMD EPYC).", "pydefect, finite-size charge corrections, 9 runs: 2 to 3 s each on 4 vCPUs (AMD EPYC), summing to 20 s.", "Its runs, timed or not, include those on the perfect crystal, and the semilocal search for the defect's structures."]}}